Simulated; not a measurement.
{"material": "amorphous Si₆₆La₃₄ oxide", "nominal_atomic_percent": {"La": 12.01, "O": 64.66, "Si": 23.32}, "how_its_cells_were_made": "The learned potential PET-MAD-S 1.6 cooled 6 melts of about 100 atoms (starting temperature 3600 to 4100 K) at 79 to 89 K/ps, with its pressure corrected to DFT's, to 45% of their starting temperature, and then to 300 K in a few ps. VASP, in r²SCAN+rVV10 without spin, then relaxed each glass's atoms and volume at 0 K. Springs kept the hot anions from pairing. So fast a quench leaves more disorder than a real glass has, and the composition may really crystallise or unmix.", "cell": "Number 2 of 6. One cell's values scatter about the glass's.", "atoms_in_the_cell": {"La": 12, "O": 64, "Si": 23}, "structure": {"method": "A learned potential's quench, last relaxed in r²SCAN+rVV10 by our DFT code.", "cubic_cell_side_angstrom": 11.589, "positions_angstrom": {"La": [[6.42, 6.8, 0.01], [10.83, 6.62, 10.51], [5.07, 0.26, 4.15], [6.41, 3.34, 5.57], [11.48, 3.21, 1.57], [3.91, 8.59, 2.0], [4.17, 3.72, 10.4], [8.02, 9.27, 8.74], [9.25, 0.29, 0.31], [2.64, 0.34, 0.41], [9.07, 5.84, 2.83], [0.43, 9.96, 9.78]], "O": [[5.78, 2.96, 0.87], [11.38, 5.81, 1.23], [2.17, 10.24, 2.13], [3.37, 8.36, 8.83], [7.32, 1.25, 5.17], [7.19, 5.13, 7.39], [7.07, 0.78, 0.15], [10.19, 1.01, 2.29], [9.68, 8.71, 5.95], [2.98, 1.08, 4.34], [4.04, 7.4, 11.28], [0.3, 7.35, 6.26], [10.69, 2.1, 11.17], [0.52, 8.32, 1.41], [8.85, 7.1, 0.61], [8.71, 9.62, 1.58], [5.82, 3.54, 3.44], [0.22, 6.86, 3.6], [11.53, 0.47, 7.86], [4.66, 5.18, 1.42], [1.76, 5.51, 5.21], [4.3, 8.09, 6.41], [0.26, 10.8, 0.41], [7.69, 6.89, 9.3], [1.5, 1.58, 2.17], [2.29, 1.6, 7.25], [8.06, 8.44, 3.81], [9.74, 2.23, 8.71], [9.6, 6.25, 6.87], [10.54, 4.48, 10.03], [9.66, 11.22, 9.45], [4.92, 1.67, 6.34], [4.77, 0.53, 1.66], [0.3, 0.67, 4.36], [3.03, 4.34, 3.21], [2.73, 9.67, 11.05], [7.5, 9.02, 10.96], [2.4, 4.12, 0.58], [7.14, 5.14, 1.65], [0.7, 2.72, 9.09], [1.38, 7.62, 10.28], [6.18, 4.89, 9.99], [7.98, 5.25, 4.96], [10.1, 8.99, 10.94], [4.04, 3.3, 8.25], [2.23, 8.14, 4.76], [4.52, 1.49, 10.9], [6.91, 10.78, 3.13], [9.47, 11.31, 4.54], [7.43, 7.56, 6.25], [1.78, 0.39, 9.65], [6.32, 8.45, 1.81], [5.22, 6.6, 8.32], [8.95, 0.33, 7.05], [11.16, 10.21, 2.92], [9.88, 3.95, 2.78], [10.54, 8.21, 8.4], [4.41, 7.2, 3.78], [1.17, 3.05, 4.34], [5.87, 9.18, 8.31], [7.53, 10.19, 5.86], [4.27, 9.7, 4.24], [3.42, 3.62, 5.75], [2.3, 6.47, 1.91]], "Si": [[9.95, 0.69, 8.25], [4.72, 8.12, 7.96], [3.64, 2.46, 6.93], [0.64, 9.93, 1.75], [3.06, 4.99, 1.75], [6.59, 5.85, 8.75], [5.62, 1.33, 0.53], [8.08, 6.04, 6.33], [0.7, 6.85, 2.03], [3.89, 8.25, 4.87], [8.3, 0.06, 5.57], [8.82, 8.67, 0.24], [2.35, 4.12, 4.66], [10.66, 0.06, 3.51], [1.16, 6.98, 4.96], [5.91, 4.16, 1.97], [1.57, 1.51, 3.8], [1.26, 1.32, 8.45], [7.38, 9.4, 2.59], [10.79, 2.94, 9.77], [8.15, 8.77, 5.39], [10.47, 7.64, 6.91], [2.93, 8.19, 10.4]]}}, "density": {"method": "The volume that VASP's r²SCAN+rVV10 gave after the learned potential's quench.", "known_error": "It was 4% from the measured density (root mean square) in 45 oxide glasses and dense films.", "g_per_cm3": 3.56}, "thermal_conductivity": {"method": "Calculated by the harmonic theory of Allen and Feldman, in r²SCAN+rVV10 without spin, by our plane-wave PAW DFT code. That relaxed the cell's atoms again at its volume, to 0.003 eV/Å, and found its force constants by perturbation theory, at 500 eV and Γ. They were interpolated to 4×4×4 wavevectors, with the long-ranged forces of the Born charges. A mode's diffusivity sums its couplings to the others by the heat flux, and we gave that sum's delta function a Gaussian's standard deviation of 1.3 meV, which is four spacings of the lower half of the modes. The modes have Bose–Einstein statistics, and the structure is frozen at every temperature. Anharmonicity, the long free paths of sound waves, any electrons' heat and a film's interfaces are left out.", "known_error": "It usually reads low, and it failed its check on films. For about 55 bulk oxide glasses at room temperature, it gave a median 0.8 of the measured value, and 0.65 to 1.1 for eight in ten. About a quarter of those were measured as diffusivities, which we multiplied by our own heat capacities. For 19 oxide and nitride films the median was 0.8 too, but that range was 0.5 to 1.6, and it predicted the changes between one laboratory's films no better than assuming none. In–Zn and In–Ga–Zn oxides read 0.45 to 0.75, and no oxide of Hf or Zr could be checked. Other temperatures are nearly unchecked, and the cold values can be much lower still, as Si₃N₄'s was at 100 K.", "at_300_k_w_per_m_k": 0.57, "along_x_y_and_z_at_300_k_w_per_m_k": [0.561, 0.555, 0.594], "by_temperature_w_per_m_k": {"100 K": 0.339, "150 K": 0.428, "200 K": 0.49, "250 K": 0.535, "300 K": 0.57, "400 K": 0.619, "500 K": 0.651, "600 K": 0.671}}, "dielectric_response": {"method": "Perturbation theory in r²SCAN+rVV10 by our DFT code, on a shifted 2×2×2 mesh, with the ions' part from the harmonic modes at Γ. One soft mode can dominate that part in a cell.", "known_error": "These weren't themselves checked against measurements. In 356 oxide cells both constants were a median 2% above those of a method in VASP, whose static constant erred by about 25% against measured oxides. That one was 1.6 to 1.8 times too high for five of nine films with much La or Zr, and only 0.4 to 0.6 of the four highest measured constants, those of Nb₂O₅, SrTa₂O₆, LaLuO₃ and a bismuth borate.", "electronic_dielectric_constant": 2.7, "static_dielectric_constant": 8.64, "mean_born_charges_e": {"La": 3.83, "O": -1.88, "Si": 3.23}}, "run_times": ["r²SCAN+rVV10 relaxation, perturbation theory with a field and Allen–Feldman sums in our DFT code (99 atoms): 513 s on 16 vCPUs (AMD EPYC)."]}